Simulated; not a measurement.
{"fragment": "N", "formula": "N", "covered_by": "O*, 10 in the cell, or 9.7 a nm²", "face": "Ir(111)", "about": "Part of a network of reactions for the thermal atomic layer deposition of Ir on itself. The slab was cut from the crystal at rev-vdW-DF2's lattice (a = 3.859 Å), and is 11.1 Å thick, with its lowest 67% of atoms held. In rev-vdW-DF2's tests of this slab with Cl, CO and an adatom, a finer k-mesh than the energies' moved an energy of adsorption by up to 0.02 eV (1.0%), a wider cell (where the site was the same) by 0.05 eV (2.3%), and more held layers by 0.06 eV (2.9%), where the percentages are of those energies' mean size.", "method": "Plane-wave PAW DFT in our DFT code. rev-vdW-DF2 made the structures and vibrations, from starts that learned potentials proposed, and r²SCAN+rVV10, optB88-vdW and RPBE are single points on those structures. optB88-vdW is close kin to rev-vdW-DF2, so their agreement shows little. RPBE has no dispersion, so it binds large fragments too weakly, to the slab and to each other. A star marks what is adsorbed. Energies are electronic, with no zero-point energy unless they say so. PET-MAD ran with D3 dispersion. The slab is Ir96, with its lowest 64 atoms held, in a cell of 1.03 nm² by 25 Å, with a dipole correction. Its k-mesh is 2×2 shifted for structures and 3×3 shifted for energies, which are extrapolated from a Gaussian smearing of 0.2 eV. Each energy had a search for lower electronic states. rev-vdW-DF2's also tested for a magnet, and the other methods have spin only where it found one. In a bond or a structure the slab's atoms are marked (s) and the layer's (l), and z is from the slab's highest atom under the layer alone. Atoms count as bonded within 1.22 times the sum of their covalent radii plus 0.1 Å, and hollows of different stacking aren't told apart. Wavenumbers are with the slab held still, so by the reduced mass the stretch of a bond to one of its atoms is too low, by up to about half where that atom is much the lighter. The layer is held still too, so the stretch of a heavy atom's bond to one of its light atoms can be several times too low. The layer's copies are spectators, and whatever the equation names is added to them. Every structure has that same count, which stay whole on the slab but are arranged anew, and its energy is taken against the layer alone, as its own search arranged it, which needn't be the lowest way. What is added can squeeze the spectators into the rest of a small cell, which can cost more than on a wide face at this coverage. Only a metal atom that is added, bare or in a complex, may bond to spectators, and not if one of its ligands is their like. Any other bond to one counts as another species, and so as another step. Whether such a layer would form, or last at a process's temperature, isn't tested here.", "the_layer_alone_in_rev-vdW-DF2": {"copies_by_their_bonds": {"O to 3 Ir": 10}}, "known_errors": ["Against 9 binding energies of H, O and small molecules on Ru, Rh and Ir, derived from measurements, the mean absolute error was 0.33 eV (29% of the mean size) in rev-vdW-DF2, 0.49 (43%) in r²SCAN+rVV10, 0.33 (29%) in optB88-vdW and 0.29 (25%) in RPBE. In rev-vdW-DF2, all of them were too strong. RPBE's error is mostly that of NH₃ and two alkanes, which it binds too weakly or not at all. In rev-vdW-DF2, 7 differences between them of over 0.2 eV (0.61 on average) were 25% off, and 100% had the right sign. So rev-vdW-DF2 missed our pass mark (0.2 eV and 25%, with differences under 50% off and 85% right in sign). Trends between faces are barely tested. No measured case had a halogen, a precursor or a large ligand, or was on Mo or a compound.", "That check is of clean faces. Among spectators only two values were checked, water's binding among O on Ru and CO's barrier to burning among O on Rh (with 0.44 of a layer, against the measured 0.5), and the mean absolute error was 0.18 eV (20% of the mean size) in rev-vdW-DF2, 0.33 (37%) in r²SCAN+rVV10, 0.18 (21%) in optB88-vdW and 0.27 (30%) in RPBE. These are too few for a pass.", "A lower arrangement may exist. A fragment that is no step's reactant has seldom had such a start.", "Of 161 random states and tops on covered faces, a search twice as long from another seed found one lower by over 0.1 eV for 29 (18%), by 1.12 eV at most, and only a higher one for 25. It found one for 1 of the 2 that had none.", "In 14 random cases with no spin in the narrower cells, VASP's r²SCAN+rVV10 gave the saddles' heights over their two ends within 0.008 eV of this program's on average (1.0% of their mean size), and 0.04 eV at worst."], "search": "The learned potential PET-MAD relaxed 56 starts, and then 32 changes to the lowest. Another learned potential relaxed the lowest again. DFT relaxed 5 of the proposed structures.", "reaction": "NH3(g) → N* + 1.5 H2(g)", "its_energy_eV": {"covered": {"rev-vdW-DF2": 2.05, "r²SCAN+rVV10": 2.14, "optB88-vdW": 2.09, "RPBE": 2.43, "range": "0.38 eV, 17% of their mean size (0.09 eV without RPBE)", "signs": "agree"}, "clean": {"rev-vdW-DF2": 0.49, "r²SCAN+rVV10": 0.52, "optB88-vdW": 0.51, "RPBE": 0.91}}, "rise_from_the_clean_face_eV": {"rev-vdW-DF2": 1.56, "r²SCAN+rVV10": 1.62, "optB88-vdW": 1.58, "RPBE": 1.52, "range": "0.10 eV, 6% of their mean size (0.06 eV without RPBE)", "signs": "agree"}, "in_rev-vdW-DF2": {"bonded": "N to 3 Ir", "bonded_on_the_clean_face": "N to 3 Ir", "bonds_to_the_slab_Å": {"N1–Ir(s)": [1.98, 1.99, 1.99]}, "bader_charge_e": -0.63, "work_function_eV": {"the_layer_alone": 6.36, "with_it": 6.48}, "wavenumbers_cm-1": "430 443 604", "to_the_nearest_spectators_Å": ["N1–O(l) 3.07", "N1–O(l) 3.10", "N1–O(l) 3.12"], "structure_Å": "N1 0.00 0.00 1.24; Ir(s) -1.33 -0.75 -0.04; Ir(s) 1.31 -0.79 -0.03; Ir(s) 0.03 1.51 -0.04; O(l) 0.05 3.07 1.28; O(l) 2.67 -1.58 1.28; O(l) -2.72 -1.53 1.26"}, "run_times": ["a search for a fragment's layers with the learned potential PET-MAD (114 atoms): 1,346 s on 16 vCPUs (AMD EPYC).", "anneals by molecular dynamics, and relaxations with a learned potential, and not DFT (106 atoms): 139 s on one shared H100.", "relaxations with a learned potential, and not DFT, 2 runs (106 to 107 atoms): 1 to 2 s each on one shared H100.", "rev-vdW-DF2 relaxation of a slab in our DFT code, 10 runs (106 to 107 atoms): 68 to 237 s each on 16 vCPUs (AMD EPYC, Intel Xeon).", "rev-vdW-DF2 single point on a slab in our DFT code, with a search for lower electronic states, 4 runs (106 to 107 atoms): 42 to 556 s each on 16 vCPUs (AMD EPYC).", "a search for a fragment's poses with the learned potential PET-MAD (97 atoms): 43 s on 16 vCPUs (AMD EPYC).", "a search for a fragment's poses among spectators with the learned potential PET-MAD (107 atoms): 237 s on 16 vCPUs (Intel Xeon).", "r²SCAN+rVV10 single point on a slab in our DFT code, with a search for lower electronic states, 2 runs (106 to 107 atoms): 212 to 343 s each on 16 vCPUs (AMD EPYC, Intel Xeon).", "optB88-vdW single point on a slab in our DFT code, with a search for lower electronic states, 2 runs (106 to 107 atoms): 56 to 90 s each on 16 vCPUs (AMD EPYC, Intel Xeon).", "RPBE single point on a slab in our DFT code, with a search for lower electronic states, 2 runs (106 to 107 atoms): 52 to 71 s each on 16 vCPUs (AMD EPYC).", "rev-vdW-DF2 force constants of an adsorbate by finite differences in our DFT code (107 atoms): 171 s on 16 vCPUs (AMD EPYC)."]}